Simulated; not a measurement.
{"formula": "Ca2Pt4CuSb3", "space_group": "P-4m2", "property": "relaxed structure and formation energy", "method": {"name": "r²SCAN", "program": "our DFT code", "known_error": "On compounds other than oxides and halides in our tests, it missed measured formation enthalpies by 0.06 eV per atom and volumes by 1.6% on average. Its competing phases and elements may have used any of our builds. Put on one zero, their energies agreed within 0.13 meV per atom in nine of ten, but about one magnetic run in fifty ended in another state."}, "notes": ["A learned potential took the relaxation's first steps, and DFT finished it. No distortion of lower symmetry was looked for, except any that an order of spins or orbitals brings, so the crystal may be unstable against one.", "The values with spin–orbit coupling rest on a further run, with no atom moved. All the others leave it out. In our tests on six compounds, our DFT code and VASP differed by 0.01 eV per atom on average in the coupling's effect on the formation energy.", "The hull is built from a list of measured and predicted phases of these elements, in the same method. Most of those were relaxed by a learned potential and then loosely by DFT, which in a few left the potential's cell as it was.", "In our tests the cohesive energies of 22 transition metals missed by 0.4 eV per atom on average, and a compound carries its elements' errors in proportion.", "The states at the Fermi level are averaged over about 0.1 eV.", "A label such as Pt1 counts that element's sites, in the structure's order.", "The formation energy is relative to fcc Ca, fcc Pt, fcc Cu and rhombohedral Sb.", "Our list of phases has no other structure of this formula, so none was compared."], "structure": {"cell": {"a": 4.489, "c": 10.534}, "sites": [["Ca", "2g", 0, 0.5, 0.2555], ["Pt", "1a", 0, 0, 0], ["Pt", "1b", 0.5, 0.5, 0], ["Pt", "2g", 0, 0.5, 0.6229], ["Cu", "1c", 0.5, 0.5, 0.5], ["Sb", "1d", 0, 0, 0.5], ["Sb", "2g", 0, 0.5, 0.8651]], "relaxed_in": "r²SCAN", "before_relaxation": {"source": "a calculated one from the Alexandria database", "space_group": "P-4m2", "cell": {"a": 4.543, "c": 10.56}, "sites": [["Ca", "2g", 0, 0.5, 0.256], ["Pt", "1a", 0, 0, 0], ["Pt", "1b", 0.5, 0.5, 0], ["Pt", "2g", 0, 0.5, 0.623], ["Cu", "1c", 0.5, 0.5, 0.5], ["Sb", "1d", 0, 0, 0.5], ["Sb", "2g", 0, 0.5, 0.8661]]}}, "values": {"formation_energy_eV_per_atom": -0.737, "energy_above_hull_meV_per_atom": 63, "cohesive_energy_eV_per_atom": 4.58, "band_gap_eV": 0.0, "states_at_fermi_level_per_eV_per_atom": 0.39, "unenhanced_sommerfeld_coefficient_mJ_per_K2_per_mol_of_atoms": 0.92, "density_g_per_cm3": 10.09, "volume_Å3_per_atom": 21.23, "magnetic_order": "none", "formation_energy_with_spin_orbit_eV_per_atom": -0.706, "band_gap_with_spin_orbit_eV": 0.0, "states_at_fermi_level_with_spin_orbit_per_eV_per_atom": 0.4, "dimensions_of_bonding": 3, "is_polar": false, "nearest_neighbours_Å": {"Pt–Sb": 2.55, "Pt–Cu": 2.59, "Ca–Cu": 3.42}, "neighbours": {"Ca": "2 Cu at 3.42 Å, 6 Sb at 3.42 Å and 8 Pt (4 at 3.42 and 4 at 3.50 Å)", "Pt1 and Pt2": "4 Sb at 2.66 Å, 4 Pt at 3.17 Å and 4 Ca at 3.50 Å", "Pt3": "3 Sb (1 at 2.55 and 2 at 2.59 Å), 2 Cu at 2.59 Å and 4 Ca at 3.42 Å", "Cu": "4 Pt at 2.59 Å, 4 Sb at 3.17 Å and 4 Ca at 3.42 Å [distorted cuboctahedron]", "Sb1": "4 Pt at 2.59 Å, 4 Cu at 3.17 Å and 4 Ca at 3.42 Å [distorted cuboctahedron]", "Sb2": "5 Pt (1 at 2.55 and 4 at 2.66 Å) and 4 Ca at 3.42 Å"}, "lowest_mixture_of_other_formulas": [{"formula": "CaPtSb", "space_group": "Pnma", "share_of_atoms": 0.367, "formation_energy_eV_per_atom": -1.086, "structure_is_from": "the Materials Project"}, {"formula": "PtSb2", "space_group": "Pa-3", "share_of_atoms": 0.267, "formation_energy_eV_per_atom": -0.53, "structure_is_from": "the Materials Project"}, {"formula": "CaPt2", "space_group": "Fd-3m", "share_of_atoms": 0.233, "formation_energy_eV_per_atom": -1.024, "structure_is_from": "the Materials Project"}, {"formula": "PtCu3", "space_group": "Pm-3m", "share_of_atoms": 0.133, "formation_energy_eV_per_atom": -0.158, "structure_is_from": "the Materials Project"}], "energy_above_that_mixture_meV_per_atom": 63}, "notes_on_the_results": {"notes": ["No lower state came from starting with parallel or opposed spins."]}, "run_times": {"relaxation_and_ground_state": ["The learned potential PET-MAD, first guess at the structure, which DFT may not use (10 atoms): 15 s on 4 vCPUs (AMD EPYC).", "Our DFT code, r²SCAN single point, 8 runs: from 21 s (10 atoms, 144 k-points, spin-polarised, light settings) to 60 s (10 atoms, 432 k-points) on 4 vCPUs (Intel Xeon), summing to 5.1 min.", "Our DFT code, r²SCAN single point, 2 runs (20 atoms, 72 k-points, spin-polarised, light settings): 24 to 27 s each on 16 vCPUs (AMD EPYC).", "Our DFT code, r²SCAN relaxation (10 atoms, 196 k-points, 5 steps): 14 s on 16 vCPUs (AMD EPYC).", "Our DFT code, r²SCAN single point with band energies (10 atoms, 216 k-points, bands at 121 k-points): 13 s on 16 vCPUs (AMD EPYC).", "Our DFT code, r²SCAN single point with density of states (10 atoms, 147 k-points, 1,176-point k-mesh for the density of states): 19 s on 16 vCPUs (AMD EPYC).", "Our DFT code, r²SCAN+SOC single point with density of states (10 atoms, 147 k-points, 1,176-point k-mesh for the density of states): 56 s on 16 vCPUs (AMD EPYC).", "Together these used 62 vCPU-minutes."]}}